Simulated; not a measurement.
{"formula": "Cs3KCdCl6", "space_group": "R-3c", "property": "relaxed structure and formation energy", "method": {"name": "r²SCAN+rVV10", "program": "dft"}, "notes": ["A learned potential took the relaxation's first steps, and DFT finished it. No distortion of lower symmetry was looked for, except any that an order of spins or orbitals brings, so the crystal may be unstable against one.", "The hull is built from a list of measured and predicted phases of these elements, in the same method. Most of those were relaxed by a learned potential and then loosely by DFT, which in a few left the potential's cell as it was.", "The formation energy is relative to bcc Cs, bcc K, hcp Cd and Cl₂ molecules.", "Our list of phases has no other structure of this formula, so none was compared.", "The gap of a halide in r²SCAN+rVV10 is typically 25 to 35% too narrow, by our tests."], "values": {"formation_energy_eV_per_atom": -2.128, "energy_above_hull_meV_per_atom": 0, "cohesive_energy_eV_per_atom": 3.26, "band_gap_eV": 4.8, "gap_is_direct": false, "least_direct_gap_eV": 4.88, "density_g_per_cm3": 3.45, "volume_Å3_per_atom": 33.42, "magnetic_order": "none", "dimensions_of_bonding": 3, "is_polar": false, "nearest_neighbours_Å": {"Cd–Cl": 2.66, "K–Cl": 3.09, "Cs–Cl": 3.45}, "neighbours": {"Cs": "8 Cl at 3.45 to 3.58 Å", "K": "6 Cl at 3.09 Å [distorted KCl₆ trigonal prism]", "Cd": "6 Cl at 2.66 Å [CdCl₆ octahedron]", "Cl": "1 Cd at 2.66 Å, 1 K at 3.09 Å and 4 Cs at 3.45 to 3.58 Å"}, "shortest_distances_of_other_pairs_Å": {"K–Cd": 3.81}, "lowest_mixture_of_other_formulas": [{"formula": "Cs2CdCl4", "space_group": "I4/mmm", "share_of_atoms": 0.636, "formation_energy_eV_per_atom": -2.007}, {"formula": "CsCl", "space_group": "Pm-3m", "share_of_atoms": 0.182, "formation_energy_eV_per_atom": -2.341, "structure_is_from": "the Materials Project"}, {"formula": "KCl", "space_group": "Fm-3m", "share_of_atoms": 0.182, "formation_energy_eV_per_atom": -2.288, "structure_is_from": "the Materials Project"}], "energy_above_that_mixture_meV_per_atom": -9}, "structure": {"cell": {"a": 12.933, "c": 15.226}, "sites": [["Cs", "18e", 0.3722, 0, 0.25], ["K", "6a", 0, 0, 0.25], ["Cd", "6b", 0, 0, 0], ["Cl", "36f", 0.0225, 0.1755, 0.396]], "relaxed_in": "r²SCAN+rVV10", "before_relaxation": {"source": "a guess, made by putting other elements into another crystal's structure, and relaxing or resizing it with learned potentials", "space_group": "R-3c", "cell": {"a": 13.086, "c": 15.31}, "sites": [["Cs", "18e", 0.3703, 0, 0.25], ["K", "6a", 0, 0, 0.25], ["Cd", "6b", 0, 0, 0], ["Cl", "36f", 0.0211, 0.1734, 0.3966]]}}, "notes_on_the_results": {"notes": ["The relaxed crystal is itself among the listed phases, one built by analogy with a form of Rb₃KCdCl₆.", "No moments survive from a start with parallel spins.", "The band gap is indirect, from the zone-boundary point k = (0.5, 0.5, 0) to Γ. The least direct gap lies at Γ. Here k is in the reciprocal axes of the conventional cell."], "on_the_method": {"known_error": "On compounds with a large volume per atom in our tests, it missed measured formation enthalpies by 0.06 eV per atom and volumes by 1.7% on average. Its competing phases and elements may have used any of our builds. Put on one zero, their energies agreed within 0.13 meV per atom in nine of ten, but about one magnetic run in fifty ended in another state."}}, "run_times": {"relaxation_and_ground_state": ["The learned potential PET-MAD, first guess at the structure, which DFT may not use (22 atoms): 10 s on 4 vCPUs (Intel Xeon).", "r²SCAN+rVV10 single point, 2 runs (22 atoms): 14 s (54 k-points) and 23 s (3×3×3 k-mesh, spin-polarised) on 16 vCPUs (Intel Xeon).", "r²SCAN+rVV10 relaxation (22 atoms, 3×3×3 k-mesh, 5 steps): 16 s on 16 vCPUs (Intel Xeon).", "r²SCAN+rVV10 single point with band energies, 2 runs (22 atoms, 3×3×3 k-mesh): 10 s (bands at 9 k-points) and 13 s (bands at 28 k-points) on 16 vCPUs.", "Together these used 21 vCPU-minutes."]}}